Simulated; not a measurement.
{"film": "amorphous In–Ga–Zn oxide (In:Ga:Zn = 1:1:2)", "defect": "one added H", "series": "Added H atoms in amorphous In–Ga–Zn oxide (In:Ga:Zn = 1:1:2), from site to site", "method": "Plane-wave PAW DFT in our DFT code, at the one k-point (¼, ¼, ¼) and at the film's own fixed lattice. r²SCAN found the structures, with the middle of a smooth cutoff at 330 eV in the searches and then at 540 eV. HSE06, DD-PBE0 and HISS are single points at those structures, at 510 eV. DD-PBE0 has 1/ε∞ = 0.28 of exact exchange, by the film's calculated ε∞, and HISS is a double range-separated hybrid. An even number of electrons was relaxed without spin, and then tested for a lower magnetic state in r²SCAN, but in the hybrids only at saddles with a narrow gap. \"HSE06, relaxed\" is no single point, but has each structure converged again in HSE06. At each charge DFT relaxed starting structures about the site, and for a full shell that stayed there a learned potential proposed more. The lowest form at the site was taken, which needn't be the lowest in the cell. Where hops were searched, it then settled, step by step, into any lower minimum that it reaches with its electrons kept, either over less than 0.2 eV or, if that minimum is no hop away, by a way no higher than its lowest hop. Values are for the settled form unless they say otherwise. H was searched throughout one sphere, of radius 3.5 Å about an O, so its forms lie at different places. At +1 it's a hydroxyl. At −1 it was searched as H⁻ on metal, and separately as a hydroxyl beside two electrons that metals trap within 4.2 Å of the H, and a level takes the lower of those in each method unless it says otherwise. That second search mostly began by drawing two metals together as the O between them made way. It had no learned potential, hops or settling, so how fast its form arises is unknown, and charge 0 wasn't started from it. A hop moves an O or H by over 1.5 Å to another site, or changes what an H is bonded to. It keeps any trapped electrons at every minimum and saddle on its way, and in r²SCAN has a barrier back of at least 0.15 eV. Its barrier is r²SCAN's highest saddle over the start, with no zero-point energy or correction for images. Where it has several, those within 0.1 eV of that one were tested too, and some lower ones, as where its prefactor is large. Its rate adds the waiting time over any of them that lengthens the wait by a quarter or more in some method. An untested one may still be the slowest. A rate is along that one way, and counts no time in any minimum but the start. A hop's end may fall further. A single hop may be undone, so these aren't the activation energies of diffusion. Climbing-image nudged elastic bands (NEBs) ran towards the likeliest neighbouring minima. A saddle was sought at each hump, and any that converged was relaxed down both sides, until saddles, or NEBs with no hump, joined the two ends, or a few rounds had run. The lowest hops found are given, with each sort of end in turn. Rates are from harmonic transition-state theory with quantum modes and no thermal expansion, times Skodje and Truhlar's tunnelling factor for a parabolic barrier. A prefactor is one saddle's rate divided by exp(−barrier/kT), so it includes the zero-point energy, which the barrier leaves out. Every method's rate has r²SCAN's prefactor, in which any other mode within 15 cm⁻¹ of zero counts as 15. The modes are the whole cell's, at the lower cutoff. Structures and charges are r²SCAN's. In, Ga and Zn count as bonded to O within 2.65, 2.35 and 2.5 Å, and to H within 2.45, 2.2 and 2.25. A bond to O is broken or made if it passes that by 0.15 Å on both sides. Coordinates are in Å from the O, the vacant site, the H or the middle of two H.", "film's_making": "The film is modelled by 8 cubic, periodic and stoichiometric cells of 162 atoms, with no surface and no hydrogen of their own. A learned potential cooled each from a melt, at 30 K/ps from 1,900 to 700 K, at no pressure. Most compositions were cooled more slowly, but those like this one then tend to crystallise. r²SCAN relaxed the cells to zero pressure, though a cube keeps a shear stress of about 1 GPa, and aged them: it put a vacancy (neutral, and +2) or a proton at each O, or a hydride beside each metal atom, relaxed, undid that and relaxed again, and kept any form that was over 0.04 eV lower with no O–O or metal–metal bond. A wider search can still find lower ones. A sputtered or ALD film isn't made so, and its structure may differ.", "known_errors": "At 34 sites r²SCAN's search was repeated with twice the effort and another seed. Of their 50 lowest barriers, 37 stayed within 0.05 eV. The rest moved by a median of 24%, and three several-fold, mostly as the defect began in another form. At the full cutoff and with opposite finite differences, 12 hops' r²SCAN prefactors moved by 0.08 of a decade (root mean square; 20%), but the harmonic approximation itself wasn't tested. Converged again in cells eight times as large, in r²SCAN at the lower cutoff, 61 barriers moved by 0.10 eV (root mean square; 12% of their mean), and most where the defect rearranges the film widely. Nine more had saddles whose filled level lay over r²SCAN's conduction edge or within 0.3 eV of it, and at least four of those ionised. Even with their electrons kept at the defect, the nine fell by 25% on average (17% in HSE06 at those structures), and two by over 75%. At the same structures, 31 r²SCAN barriers differed in VASP by 0.05 eV (root mean square; 6%). Against the RPA at the same structures, 36 barriers of defects with H were on average 12% lower in r²SCAN, and 7 to 8% in HSE06 and DD-PBE0, while HISS's scattered by 12%. For 24 of bare vacancies, the root mean square difference was 5% in HSE06 and DD-PBE0, 10% in r²SCAN and 14% in HISS. ", "lab_check": "We found no measurement of single hops in a film, or of H⁻'s, so only H⁺'s long-range diffusion was tested. For H⁺ in crystalline In₂O₃, HSE06's diffusivity at 450 °C was 6 times the measured one, within our bar of 30 times, but its activation energy was 44% (0.21 eV) too high, which misses our bar of 25%. In amorphous InGaZnO₄, HSE06's diffusivity (a geometric mean of eight cells) was off from four measured ones by a factor of 12 (from the logarithms' root mean square), within the bar of 30, being about 12 times too low at 100 °C and 19 times too high at 400. Its activation energy was 54% (0.44 eV) over the slope through those four, which misses the bar of 25%, and the other methods' were 46 to 68% over. The search was widened after the first comparison, in which HSE06 had a factor of 14 and 61%. The four are from one study, by way of a later paper's figure, of films rich in H whose ratio we took to be 1:1:1, and don't lie on one line: deuterium's slope up to 200 °C is 0.89 eV, and H's from 300 °C is 1.29. In crystalline ZnO, where we set no bar as measured slopes disagree, HSE06's diffusivity at 300 °C was about 85 times two measured ones, which traps may lower. Models of films' anneals and transistors' drift that were built on like calculations have missed their tests against measurements.", "cell": {"atoms": "In18 Ga18 Zn36 O90", "side_Å": 12.73, "film's_density_g/cm³": 5.67}, "site": "cell 8, site 121, an O that was chosen at random, apart from its cell's others", "charges": [{"charge": "+1", "start": {"hydrogen_is": "a hydroxyl", "hydrogen": [{"nearest_O_Å": 1.006, "next_O_Å": 1.57, "between_those_O_Å": 2.57, "nearest_O's_metals": "Ga at 1.87 Å (4 O), In at 2.16 Å (5 O)", "Bader_charge_e": 0.63}]}, "search": "22 relaxations at neighbouring places, 31 NEBs and 34 saddles", "hops": [{"hop": "the proton moves to another O", "saddles_on_the_way": 1, "H_moves_Å": [0.71], "film's_change": {"furthest_move": "Zn by 1.82 Å", "move_over_0.5_Å": "2 Zn and 2 O", "bonds_broken": "3 Zn–O", "bonds_made": "1 Ga–O and 4 Zn–O"}, "saddle": {"its_unstable_mode_moves_most": "Zn", "hydrogen": [{"nearest_O_Å": 1.062, "next_O_Å": 1.4, "between_those_O_Å": 2.45, "nearest_O's_metals": "Ga at 1.90 Å (4 O), In at 2.21 Å (5 O), Zn at 2.26 Å (4 O)", "Bader_charge_e": 0.63}], "atoms_within_3.5_Å_of_the_moving_H_xyz": "H 0.00 0.00 0.00; O 0.04 -0.39 0.99; O -0.29 0.33 -1.33; Zn -1.79 -1.51 0.25; Ga 0.28 -1.10 -2.23; Ga 1.70 -1.13 1.53; In -0.05 2.37 -1.16; O -0.28 2.46 0.99; O 1.50 -1.93 -1.07; In -1.10 0.90 2.38; O -2.98 -0.16 0.42; O 2.01 2.46 -0.63; Ga 0.28 -3.21 -0.37; O -0.90 -2.52 -1.85; O 3.26 -0.32 0.85; Zn 3.19 0.97 -0.78; O -1.13 -3.16 0.86; Zn 1.57 2.79 1.35", "imaginary_wavenumber_cm⁻¹": 71}, "end": {"hydrogen_is": "a hydroxyl", "hydrogen": [{"nearest_O_Å": 1.035, "next_O_Å": 1.48, "between_those_O_Å": 2.51, "nearest_O's_metals": "Ga at 1.83 Å (4 O), In at 2.12 Å (5 O)", "Bader_charge_e": 0.63}]}, "end_over_the_start_eV": {"r²SCAN": 0.22, "HSE06": 0.21, "DD-PBE0": 0.23, "HISS": 0.33, "HSE06, relaxed": 0.22}, "barrier_eV": {"r²SCAN": 0.6, "HSE06": 0.61, "DD-PBE0": 0.64, "HISS": 0.77, "HSE06, relaxed": 0.61}, "barrier's_range_across_methods": {"eV": 0.17, "percent_of_their_mean": 27}, "zero-point_change_eV": -0.08, "rates": {"100 °C": {"prefactor_THz": 57.0, "log10_of_the_rate_per_second": {"r²SCAN": 5.7, "HSE06": 5.5, "DD-PBE0": 5.1, "HISS": 3.4, "HSE06, relaxed": 5.5}, "range_in_decades": 2.3, "H's_rate_over_D's": 1.4}, "250 °C": {"prefactor_THz": 34.0, "log10_of_the_rate_per_second": {"r²SCAN": 7.8, "HSE06": 7.6, "DD-PBE0": 7.4, "HISS": 6.1, "HSE06, relaxed": 7.6}, "range_in_decades": 1.7, "H's_rate_over_D's": 1.3}, "400 °C": {"prefactor_THz": 26.0, "log10_of_the_rate_per_second": {"r²SCAN": 9.0, "HSE06": 8.8, "DD-PBE0": 8.7, "HISS": 7.7, "HSE06, relaxed": 8.8}, "range_in_decades": 1.3, "H's_rate_over_D's": 1.2}}}, {"hop": "the proton moves to another O", "saddles_on_the_way": 2, "H_moves_Å": [3.23], "film's_change": {"furthest_move": "Zn by 1.39 Å", "move_over_0.5_Å": "2 Zn and 3 O", "bonds_broken": "3 Zn–O", "bonds_made": "1 Ga–O and 3 Zn–O"}, "saddle": {"its_unstable_mode_moves_most": "H", "hydrogen": [{"nearest_O_Å": 1.233, "next_O_Å": 1.24, "between_those_O_Å": 2.39, "nearest_O's_metals": "Zn at 1.95 Å (4 O), Zn at 1.97 Å (4 O), In at 2.21 Å (5 O)", "Bader_charge_e": 0.59}], "atoms_within_3.5_Å_of_the_moving_H_xyz": "H 0.00 0.00 0.00; O -0.71 0.07 1.00; O 0.71 0.56 -0.85; In -0.29 2.11 0.28; Zn 0.79 -0.44 2.17; Zn -0.68 0.08 -2.27; O -0.42 -1.78 -1.77; Ga 2.48 -0.12 -0.65; O 2.41 0.18 1.20; Zn -2.58 -0.44 1.21; O -2.27 0.94 -1.80; O 2.22 -1.96 -0.81; Zn 1.07 -2.89 0.50; Ga -1.62 -2.85 -0.87; O 0.93 2.65 1.91; O -2.98 -1.79 -0.25", "imaginary_wavenumber_cm⁻¹": 1124}, "end": {"hydrogen_is": "a hydroxyl", "hydrogen": [{"nearest_O_Å": 0.976, "next_O_Å": 2.19, "between_those_O_Å": 3.16, "nearest_O's_metals": "Zn at 2.00 Å (4 O), Zn at 2.04 Å (4 O), In at 2.31 Å (5 O)", "Bader_charge_e": 0.58}]}, "end_over_the_start_eV": {"r²SCAN": 0.5, "HSE06": 0.5, "DD-PBE0": 0.5, "HISS": 0.59, "HSE06, relaxed": 0.5}, "barrier_eV": {"r²SCAN": 1.04, "HSE06": 1.03, "DD-PBE0": 1.04, "HISS": 1.15, "HSE06, relaxed": 1.03}, "barrier's_range_across_methods": {"eV": 0.13, "percent_of_their_mean": 12}, "zero-point_change_eV": -0.11, "rates": {"100 °C": {"prefactor_THz": 120.0, "log10_of_the_rate_per_second": {"r²SCAN": 0.0, "HSE06": 0.2, "DD-PBE0": 0.0, "HISS": -1.5, "HSE06, relaxed": 0.2}, "range_in_decades": 1.7, "H's_rate_over_D's": 4.9}, "250 °C": {"prefactor_THz": 31.0, "log10_of_the_rate_per_second": {"r²SCAN": 3.4, "HSE06": 3.6, "DD-PBE0": 3.4, "HISS": 2.4, "HSE06, relaxed": 3.6}, "range_in_decades": 1.2, "H's_rate_over_D's": 2.8}, "400 °C": {"prefactor_THz": 17.0, "log10_of_the_rate_per_second": {"r²SCAN": 5.4, "HSE06": 5.5, "DD-PBE0": 5.4, "HISS": 4.6, "HSE06, relaxed": 5.5}, "range_in_decades": 0.9, "H's_rate_over_D's": 2.2}}}, {"hop": "the proton moves to another O", "saddles_on_the_way": 3, "H_moves_Å": [2.92], "film's_change": {"furthest_move": "Zn by 1.55 Å", "move_over_0.5_Å": "2 Zn, 2 O and 1 Ga", "bonds_broken": "1 Ga–O and 3 Zn–O", "bonds_made": "1 Ga–O and 3 Zn–O"}, "saddle": {"its_unstable_mode_moves_most": "H", "hydrogen": [{"nearest_O_Å": 1.148, "next_O_Å": 1.29, "between_those_O_Å": 2.43, "nearest_O's_metals": "Ga at 1.91 Å (4 O), Ga at 1.97 Å (4 O), Zn at 2.06 Å (4 O)", "Bader_charge_e": 0.61}], "atoms_within_3.5_Å_of_the_moving_H_xyz": "H 0.00 0.00 0.00; O -1.01 -0.02 -0.55; O 1.20 -0.11 0.46; Ga -0.04 -0.58 -2.09; Zn 0.26 -1.21 1.85; Ga 1.63 1.73 0.62; Zn -1.31 1.97 -0.97; Ga -2.43 -1.06 0.34; O 0.14 2.67 0.12; O 1.28 0.76 -2.30; O 0.84 -2.10 -1.64; Zn 2.57 -1.06 -0.73; O -1.52 -1.97 1.61; O 1.53 1.93 2.45", "imaginary_wavenumber_cm⁻¹": 457}, "end": {"hydrogen_is": "a hydroxyl", "hydrogen": [{"nearest_O_Å": 1.01, "next_O_Å": 1.58, "between_those_O_Å": 2.59, "nearest_O's_metals": "Ga at 1.95 Å (4 O), Zn at 2.07 Å (4 O), Zn at 2.14 Å (4 O)", "Bader_charge_e": 0.61}]}, "end_over_the_start_eV": {"r²SCAN": 1.02, "HSE06": 1.03, "DD-PBE0": 1.04, "HISS": 1.14, "HSE06, relaxed": 1.03}, "barrier_eV": {"r²SCAN": 1.17, "HSE06": 1.2, "DD-PBE0": 1.23, "HISS": 1.35, "HSE06, relaxed": 1.21}, "barrier's_range_across_methods": {"eV": 0.17, "percent_of_their_mean": 14}, "zero-point_change_eV": -0.11, "other_saddles_that_slow_it": [{"over_r²SCAN's_highest_eV": {"r²SCAN": -0.04, "HSE06": -0.01, "DD-PBE0": 0.0, "HISS": 0.05}, "imaginary_wavenumber_cm⁻¹": 417, "zero-point_change_eV": -0.13, "prefactor_THz": {"100 °C": 490.0, "250 °C": 210.0, "400 °C": 140.0}}], "rates": {"100 °C": {"prefactor_THz": 45.0, "log10_of_the_rate_per_second": {"r²SCAN": -2.2, "HSE06": -2.6, "DD-PBE0": -2.9, "HISS": -4.7, "HSE06, relaxed": -2.7}, "range_in_decades": 2.5, "H's_rate_over_D's": 2.5}, "250 °C": {"prefactor_THz": 20.0, "log10_of_the_rate_per_second": {"r²SCAN": 2.0, "HSE06": 1.7, "DD-PBE0": 1.5, "HISS": 0.2, "HSE06, relaxed": 1.6}, "range_in_decades": 1.8, "H's_rate_over_D's": 2.0}, "400 °C": {"prefactor_THz": 13.0, "log10_of_the_rate_per_second": {"r²SCAN": 4.3, "HSE06": 4.1, "DD-PBE0": 3.9, "HISS": 2.9, "HSE06, relaxed": 4.0}, "range_in_decades": 1.4, "H's_rate_over_D's": 1.7}}, "notes": ["Its rates, and H's over D's (in r²SCAN), count the other saddle given too, while the barrier and the prefactor beside them are those of r²SCAN's highest alone. A height over it is from single points at both saddles, as the search left them, with spin tested only at a narrow gap. Relaxed HSE06 takes HSE06's."]}]}, {"charge": "−1", "start": {"hydrogen_is": "H on metal", "hydrogen": [{"nearest_O_Å": 2.509, "its_metals": "Zn at 1.71 Å (3 O), Ga at 1.74 Å (4 O)", "Bader_charge_e": -0.45}]}, "search": "43 relaxations at neighbouring places, 15 NEBs and 23 saddles", "ionising": "It can give electrons to the conduction band, as it becomes a hydroxyl. In r²SCAN the lowest such way found has its top 1.56 eV over the start. That is only an upper bound, and has no rate, since the band lies well over its true edge at this k-point.", "hops": [{"hop": "H moves among the metals", "saddles_on_the_way": 1, "H_moves_Å": [1.89], "film's_change": {"furthest_move": "O by 1.07 Å", "move_over_0.5_Å": "4 O, 2 Ga and 1 Zn", "bonds_broken": "1 Ga–O and 1 Zn–O", "bonds_made": "2 Zn–O"}, "saddle": {"its_unstable_mode_moves_most": "H", "hydrogen": [{"nearest_O_Å": 2.483, "its_metals": "Ga at 1.62 Å (4 O)", "Bader_charge_e": -0.43}], "atoms_within_3.5_Å_of_the_moving_H_xyz": "H 0.00 0.00 0.00; Ga 1.59 -0.31 -0.08; Zn 0.51 0.09 2.40; O 1.92 1.18 1.05; O 1.14 -2.25 -0.15; Zn -1.76 1.71 1.23; O -2.68 0.78 -0.17; O -1.92 -1.34 -1.56; Zn -0.30 -2.53 -1.32; O -0.58 1.78 -2.20; Ga -2.00 0.57 -2.05; O 2.63 -0.09 -1.58; O -1.26 0.73 2.79; Ga -3.05 -1.05 -0.11; O 0.45 -1.88 2.73; O -0.57 3.23 0.89; O 2.96 -1.14 1.25; Ga 1.72 -2.50 1.58", "imaginary_wavenumber_cm⁻¹": 135}, "end": {"hydrogen_is": "H on metal", "hydrogen": [{"nearest_O_Å": 2.135, "its_metals": "Ga at 1.53 Å (3 O)", "Bader_charge_e": -0.37}]}, "end_over_the_start_eV": {"r²SCAN": 0.1, "HSE06": 0.17, "DD-PBE0": 0.19, "HISS": 0.21, "HSE06, relaxed": 0.17}, "barrier_eV": {"r²SCAN": 0.56, "HSE06": 0.61, "DD-PBE0": 0.63, "HISS": 0.7, "HSE06, relaxed": 0.61}, "barrier's_range_across_methods": {"eV": 0.14, "percent_of_their_mean": 23}, "zero-point_change_eV": -0.06, "rates": {"100 °C": {"prefactor_THz": 35.0, "log10_of_the_rate_per_second": {"r²SCAN": 6.0, "HSE06": 5.3, "DD-PBE0": 5.1, "HISS": 4.0, "HSE06, relaxed": 5.3}, "range_in_decades": 1.9, "H's_rate_over_D's": 1.2}, "250 °C": {"prefactor_THz": 28.0, "log10_of_the_rate_per_second": {"r²SCAN": 8.0, "HSE06": 7.6, "DD-PBE0": 7.4, "HISS": 6.7, "HSE06, relaxed": 7.6}, "range_in_decades": 1.4, "H's_rate_over_D's": 1.1}, "400 °C": {"prefactor_THz": 26.0, "log10_of_the_rate_per_second": {"r²SCAN": 9.2, "HSE06": 8.8, "DD-PBE0": 8.7, "HISS": 8.1, "HSE06, relaxed": 8.9}, "range_in_decades": 1.1, "H's_rate_over_D's": 1.1}}}, {"hop": "H moves among the metals", "saddles_on_the_way": 1, "H_moves_Å": [4.0], "film's_change": {"furthest_move": "O by 1.77 Å", "move_over_0.5_Å": "1 O and 1 Zn", "bonds_broken": "1 Zn–O", "bonds_made": "2 Zn–O"}, "saddle": {"its_unstable_mode_moves_most": "O", "hydrogen": [{"nearest_O_Å": 2.505, "its_metals": "Zn at 1.68 Å (4 O), Zn at 1.83 Å (4 O)", "Bader_charge_e": -0.44}], "moving_O's_metals": "Ga at 1.76 Å (4 O), In at 2.03 Å (5 O), Zn at 2.21 Å (4 O)", "atoms_within_3.5_Å_of_the_moving_O_xyz": "O 0.00 0.00 0.00; Ga 0.47 -1.48 -0.84; In 0.01 2.00 0.36; Zn -1.29 -1.08 1.43; H -2.27 -1.13 0.06; O 0.13 -0.52 2.70; O 1.62 -2.24 0.48; O -2.13 2.07 0.05; O 1.28 -1.24 -2.44; Zn 2.91 0.44 0.74; O 2.08 2.13 0.90; Zn -3.15 0.43 0.41; O -0.46 -3.08 -0.76; O -0.03 2.88 -1.54; O -0.26 2.25 2.46", "imaginary_wavenumber_cm⁻¹": 90}, "end": {"hydrogen_is": "H on metal", "hydrogen": [{"nearest_O_Å": 2.368, "its_metals": "Ga at 1.66 Å (4 O), Zn at 1.78 Å (4 O)", "Bader_charge_e": -0.46}]}, "end_over_the_start_eV": {"r²SCAN": 0.01, "HSE06": 0.09, "DD-PBE0": 0.12, "HISS": 0.25, "HSE06, relaxed": 0.1}, "barrier_eV": {"r²SCAN": 0.94, "HSE06": 1.02, "DD-PBE0": 1.03, "HISS": 1.12, "HSE06, relaxed": 1.02}, "barrier's_range_across_methods": {"eV": 0.18, "percent_of_their_mean": 18}, "zero-point_change_eV": -0.05, "rates": {"100 °C": {"prefactor_THz": 31.0, "log10_of_the_rate_per_second": {"r²SCAN": 0.8, "HSE06": -0.3, "DD-PBE0": -0.5, "HISS": -1.7, "HSE06, relaxed": -0.2}, "range_in_decades": 2.5, "H's_rate_over_D's": 1.1}, "250 °C": {"prefactor_THz": 26.0, "log10_of_the_rate_per_second": {"r²SCAN": 4.3, "HSE06": 3.6, "DD-PBE0": 3.5, "HISS": 2.6, "HSE06, relaxed": 3.6}, "range_in_decades": 1.8, "H's_rate_over_D's": 1.1}, "400 °C": {"prefactor_THz": 24.0, "log10_of_the_rate_per_second": {"r²SCAN": 6.3, "HSE06": 5.8, "DD-PBE0": 5.6, "HISS": 5.0, "HSE06, relaxed": 5.8}, "range_in_decades": 1.4, "H's_rate_over_D's": 1.0}}}]}], "note_on_the_runs": "A run of rough relaxations has up to four, with the time of all and the steps of the longest.", "run_times": ["rough r²SCAN relaxations of a search, in our DFT code, 18 runs (163 atoms): 103 to 540 s each on 8 vCPUs (AMD EPYC).", "rough r²SCAN bands, with their saddles and descents, in our DFT code, 46 runs (163 atoms): 156 to 2,203 s each on 8 vCPUs (AMD EPYC, Intel Xeon).", "r²SCAN saddle search and single point, in our DFT code, 6 runs (163 atoms): 250 to 376 s each on 8 vCPUs (AMD EPYC).", "single points in HSE06, DD-PBE0, HISS, with the search for lower states, in our DFT code, 10 runs (163 atoms): 37 to 58 s each on one H200.", "HSE06 saddle search and single point, in our DFT code, 5 runs (163 atoms): 27 to 37 s each on one H200.", "r²SCAN relaxation and single point, in our DFT code, 5 runs (163 atoms): 223 to 293 s each on 8 vCPUs (AMD EPYC).", "HSE06 relaxation and single point, in our DFT code, 5 runs (163 atoms): 20 to 26 s each on one H200.", "the whole cell's rough r²SCAN force constants, by finite differences, in our DFT code, 7 runs (163 atoms): 171 to 185 s each on one H200.", "the whole cell's rough r²SCAN force constants, by finite differences, in our DFT code (163 atoms): 168 s on one H100.", "single points in r²SCAN, HSE06, DD-PBE0, HISS, with the search for lower states, in our DFT code, 2 runs (163 atoms): 40 to 48 s each on one H100."]}